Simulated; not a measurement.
{"formula": "C16H20N4O4", "space_group": "P-1", "property": "refractive index and optical absorption", "method": {"name": "r²SCAN+rVV10 by independent particles, moved to HSE06's gap, without excitons, local fields, phonons or spin–orbit coupling", "program": "dft", "known_error": "In our tests on three crystals of molecules or rare-gas atoms the refractive index was 6 to 9% too high, partly because their relaxed cells are denser than the measured ones."}, "notes": ["Local fields, which are strong in a molecule or a molecular ion, would lower the index most along its bonds, and can halve the birefringence, though they hardly changed a carbonate's.", "The onsets rest on HSE06's gap, which is too narrow in such crystals, and leave out excitons, which lower a real edge and so take back much of that error, or reverse it. In our two tests, that gap lay 0.3 and 0.4 eV above the measured edge of absorption.", "Coordinates of k are in the reciprocal axes of the conventional cell.", "The remaining notes are on the crystal's structure and ground state.", "In a crystal of molecules, the gap in r²SCAN+rVV10 was typically 35 to 45% narrower than by G₀W₀ in our tests."], "structure": {"cell": {"a": 6.682, "b": 6.912, "c": 9.575, "alpha": 108.84, "beta": 102.41, "gamma": 98.79}, "sites": [["C", "2i", 0.0248, 0.1528, 0.2211], ["C", "2i", 0.0534, 0.722, 0.3847], ["C", "2i", 0.0944, 0.7854, 0.5427], ["C", "2i", 0.0738, 0.2238, 0.3933], ["C", "2i", 0.2772, 0.2946, 0.4924], ["C", "2i", 0.3136, 0.0432, 0.1274], ["C", "2i", 0.304, 0.3549, 0.6497], ["C", "2i", 0.4529, 0.0747, 0.0314], ["H", "2i", 0.0505, 1.0161, 0.8265], ["H", "2i", 0.0899, 0.766, 0.8189], ["H", "2i", 0.1805, 0.7306, 0.3312], ["H", "2i", 0.2025, 0.4314, 0.9136], ["H", "2i", 0.2561, 0.8436, 0.6158], ["H", "2i", 0.2124, 0.3038, 0.1128], ["H", "2i", 0.2609, 0.6254, 0.0713], ["H", "2i", 0.4132, 0.3027, 0.4481], ["H", "2i", 0.4603, 0.41, 0.731], ["H", "2i", 0.4695, 0.2198, 0.0086], ["O", "2i", 0.2519, 0.4747, 0.0269], ["O", "2i", 0.2972, 0.8927, 0.1713], ["N", "2i", 0.1425, 0.3482, 0.7111], ["N", "2i", 0.2, 0.1878, 0.1596]], "relaxed_in": "r²SCAN+rVV10", "starting_structure": "a measured one from the Crystallography Open Database"}, "values": {"refractive_index_at_long_wavelengths": 1.71, "electronic_permittivity": 2.91, "refractive_index_at_589_nm": 1.74, "refractive_index_at_589_nm_by_polarisation": {"at 15° from b": 1.61, "at 49° from c": 1.73, "at 35° from a": 1.88}, "birefringence_at_long_wavelengths": 0.23, "birefringence_at_589_nm": 0.264, "abbe_number": 26, "onset_of_direct_absorption_at_1_per_μm_eV": 4.41, "onset_above_band_gap_eV": 0.04, "onset_of_direct_absorption_at_10_per_μm_eV": 4.44, "direct_absorption_at_589_nm_per_μm": 0, "efficiency_of_an_ideal_solar_cell_0.5_μm_thick_by_direct_absorption_percent": 0.0}, "ground_state": {"method": "r²SCAN+rVV10", "program": "dft", "energy_above_hull_meV_per_atom": 172, "magnetic_order": "none"}, "notes_on_the_results": {"notes": ["Every transition is moved up by 1.05 eV, which makes the least direct gap 4.41 eV, as in HSE06. The band gap in HSE06 is 4.38 eV, and without phonons nothing is absorbed between the two.", "The transition across r²SCAN+rVV10's least direct gap, at a point near k = (0.01, 0.07, −0.23), is weak: its Kane energy 2|p|²/m is 0.62 eV, as a mean over polarisations. The first transition at that point whose mean Kane energy is 1 eV or more lies 2.02 eV higher. But absorption is strong just above that gap, so the transition across the least direct gap doesn't describe the edge.", "Some polarisation reaches 1 per μm at 4.41 eV, and at 4.89 eV all of them do, a spread of 0.48 eV. The first polarisation lies at 33° from a and the last at 52° from a, 86° apart.", "Up to 11 eV, the mean ε₂, smoothed by 0.1 eV, has 5 peaks, of which the lowest in energy and the most prominent are 1.5 at 4.8 eV, 2.2 at 5.8 eV, 6.2 at 6.5 eV and 1.3 at 9.7 eV.", "The remaining notes are on the crystal's structure and ground state.", "Its volume ends 6% smaller than in the measured structure from which it began. The calculation leaves out thermal and zero-point expansion."]}, "run_times": {"this_property": ["HSE06 single point with band energies (44 atoms, 18 k-points, bands at 9 k-points): 47 s on 16 vCPUs (Intel Xeon).", "r²SCAN+rVV10 single point with independent-particle optics (44 atoms, 48 k-points, 165 bands, k·p interpolation between the k-points): 49 s on 16 vCPUs (Intel Xeon).", "r²SCAN+rVV10 single point with independent-particle optics (44 atoms, 48 k-points, 1 k-point for the optics, 61 empty bands): 33 s on 16 vCPUs (Intel Xeon).", "Together these used 34 vCPU-minutes."]}}